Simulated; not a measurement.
{"material": "AlN with Mg on 12.5% of the cation sites and Zr on 12.5% of the cation sites, with the dopants in quasi-random arrangement 2, stress-free", "series": ["AlN with 6 Mg on cation sites and 6 Zr on cation sites, in a cell of 48 formula units, stress-free: the dopants' arrangement changes", "AlN with n Mg on cation sites and n Zr on cation sites, in a cell of 48 formula units, with the dopants in quasi-random arrangement 2, stress-free: the number n changes"], "method": "Plane-wave PAW DFT in our DFT code, with static nuclei, in a neutral periodic cell of 48 formula units, Al36Mg6Zr6N48. Structures were searched with the learned potential PET-MAD, which also proposed the steps, and relaxed on r²SCAN+rVV10's forces at the k-point (¼, ¼, ¼). Values in r²SCAN, PBEsol and LDA are each relaxed again in that functional, on its own lattice, and HSE06's are single points on the r²SCAN+rVV10 structures. Energies, gaps and charges are taken on four k-points that include Γ, after a search for lower electronic states, which also tries spin in the main method, and in the others if the gap is narrow. A gap is between the last filled and the first empty level there, a defect's included. The smooth cutoff is centred at 570 eV, or 510 eV in HSE06. The cell's size and c/a are free, and it keeps its hexagonal shape. The cations are in one fixed quasi-random arrangement. Coordinations are Hoppe's effective ones, with their weighted bond lengths. The dopants' and vacancies' sites aren't searched again in the reversed state, so it can differ in energy. Uniform reversal is a climbing elastic band on which the columns of atoms along c are held in step. The atoms are otherwise free. A barrier is its top over the starting state. That top wasn't tested for a second unstable direction, so a lower way may lie beside it. The polarisation is half the charge that a reversal moves along c, by Berry phases. Those phases, and the images' and the reversed state's energies, are at (¼, ¼, ¼). The steepest slope is the field along c at which the band's own path would run downhill throughout. Nothing is relaxed in a field, so it only estimates the intrinsic coercive field. Real films switch by nuclei and moving walls, at lower fields. The free path holds no atoms, and its barrier depends on the cell's size. It was searched with PET-MAD, on which its way between the saddles rests. The other methods have only the saddle that is highest in the main one.", "known_errors": ["The checks against measurements give mean differences, for r²SCAN+rVV10 unless another method is named. Our marks were set beforehand. A value's is in brackets, and changes between compositions or stresses have to be within 50% of their size, with 80% going the right way.", "The polarisation, against the remanent one of AlScN, AlBN, AlYN, AlGdN, GaScN and ZnMgO films: 7% off on 15 values (mark 10%); the changes are 37% off; 6 of 6 go the right way. This met our marks.", "The steepest slope of a uniform reversal's energy against its polarisation, in stress-free cells, against alloy films' coercive fields: 4.0 times as large on 9 values (mark 50%). This missed our marks. In clamped AlScN it's 6 times. Films switch by nuclei and moving walls.", "That slope's relative changes, against those of coercive fields: the changes are 39% off; 12 of 14 go the right way. This met our marks.", "Barriers have no measured values. Other dopants weren't checked, nor the effects of vacancies.", "VASP's r²SCAN+rVV10 differs by 1% on 6 barriers (of 228 meV per formula unit on average).", "In undoped crystals, on 24 barriers (of 409 meV per formula unit on average), the differences from the RPA are 3% for r²SCAN+rVV10, 4% for r²SCAN, 8% for PBEsol, 4% for LDA and 2% for HSE06.", "The free path is searched twice, the second time harder, and the lower sound one is kept. ", "Our DFT code warns that the Berry phases' mesh is coarse, but 2×2×4 k-points changed 7 polarisations by 0.2% at most.", "Another quasi-random arrangement of the dopants changed 12 uniform barriers by 4% on average, and 19 meV per formula unit at most."], "starting_state": {"r²SCAN+rVV10": {"a_A": 3.211, "c_A": 5.013, "c_over_a": 1.561, "mean_u": 0.3891, "least_and_most_buckling_of_a_column_A": [0.37, 0.65], "volume_per_cation_site_A3": 22.38, "by_element": {"Al": {"coordination": 4.0, "bond_A": 1.9, "bader_charge_e": 2.5}, "Zr": {"coordination": 3.9, "bond_A": 2.056, "bader_charge_e": 2.29}, "Mg": {"coordination": 4.0, "bond_A": 2.061, "bader_charge_e": 1.7}, "N": {"coordination": 3.8, "bond_A": 1.927, "bader_charge_e": -2.37}}}, "gap_eV": {"r²SCAN+rVV10": 2.9, "HSE06": 3.72}}, "uniform_reversal": {"by the layered hexagonal structure": {"motion": "Each buckled layer flattens, and buckles the other way.", "barrier_meV_per_formula_unit": {"r²SCAN+rVV10": 129.7, "r²SCAN": 138.4, "PBEsol": 99.0, "LDA": 95.6, "HSE06": 125.7}, "polarisation_uC_per_cm2": {"r²SCAN+rVV10": 118.5, "r²SCAN": 118.6, "PBEsol": 117.2, "LDA": 118.3}, "steepest_slope_as_a_field_there_and_back_MV_per_cm": {"r²SCAN+rVV10": [17.7, 18.2], "r²SCAN": [18.7, 19.2], "PBEsol": [14.4, 14.8], "LDA": [14.3, 14.7]}, "reversed_state's_energy_meV_per_formula_unit": {"r²SCAN+rVV10": 1.5, "r²SCAN": 1.5, "PBEsol": 1.1, "LDA": 1.2}, "r²SCAN+rVV10": {"anions'_mean_travel_against_the_cations_A": 1.112, "effective_charge_of_an_anion_over_that_travel_e": -2.98, "images": {"charge_switched_uC_per_cm2": [0.0, 8.3, 20.2, 37.5, 61.5, 92.5, 122.6, 147.5, 177.7, 200.6, 217.1, 228.7, 237.0], "energy_meV_per_formula_unit": [0.0, 9.5, 37.2, 77.7, 114.9, 129.2, 127.1, 129.6, 115.4, 78.9, 38.8, 11.1, 1.5], "largest_force_left_eV_per_A": 0.05}}, "top": {"r²SCAN+rVV10": {"a_A": 3.365, "c_A": 4.347, "c_over_a": 1.292, "mean_u": 0.5259, "least_and_most_buckling_of_a_column_A": [-0.13, -0.08], "volume_per_cation_site_A3": 21.31, "by_element": {"Al": {"coordination": 4.3, "bond_A": 1.942, "bader_charge_e": 2.51}, "Zr": {"coordination": 4.7, "bond_A": 2.093, "bader_charge_e": 2.31}, "Mg": {"coordination": 4.5, "bond_A": 2.084, "bader_charge_e": 1.71}, "N": {"coordination": 4.2, "bond_A": 1.971, "bader_charge_e": -2.39}}}, "gap_eV": {"r²SCAN+rVV10": 1.83, "HSE06": 2.59}}}}, "lowest_free_path_found": {"search": "PET-MAD relaxed 10 paths, towards 1 reversed state. The one that was kept, by its r²SCAN+rVV10 top, began as the route by the layered hexagonal structure, taken by single columns. It has 18 high summits in PET-MAD, of which r²SCAN+rVV10 refined 1.", "barrier_meV_per_formula_unit": {"r²SCAN+rVV10": 67.0, "r²SCAN": 65.1, "PBEsol": 64.1, "LDA": 65.8, "HSE06": 64.2}, "r²SCAN+rVV10": {"barrier_eV_per_cell": 3.22, "barrier_over_the_lowest_uniform_one": 0.52, "columns_at_the_top": {"under a fifth of the way": 5, "on their way": 1, "over four fifths of the way": 18}}, "top": {"r²SCAN+rVV10": {"a_A": 3.225, "c_A": 5.023, "c_over_a": 1.557, "mean_u": 0.5624, "least_and_most_buckling_of_a_column_A": [-0.63, 0.64], "volume_per_cation_site_A3": 22.62, "by_element": {"Al": {"coordination": 3.9, "bond_A": 1.895, "bader_charge_e": 2.5}, "Zr": {"coordination": 4.0, "bond_A": 2.067, "bader_charge_e": 2.31}, "Mg": {"coordination": 3.9, "bond_A": 2.054, "bader_charge_e": 1.7}, "N": {"coordination": 3.8, "bond_A": 1.923, "bader_charge_e": -2.37}}}, "gap_eV": {"r²SCAN+rVV10": 2.49, "HSE06": 3.28}}}, "changes": {"from": "AlN with Mg on 12.5% of the cation sites and Zr on 12.5% of the cation sites, stress-free", "the barrier to uniform reversal by the layered hexagonal structure, in meV per formula unit": {"r²SCAN+rVV10": 8.5, "r²SCAN": 8.4, "PBEsol": 7.4, "LDA": 7.7, "HSE06": 8.1, "methods_agree_on_the_sign": "yes"}, "the barrier on the lowest free path found, in meV per formula unit": {"r²SCAN+rVV10": 1.2, "r²SCAN": 2.4, "PBEsol": 1.0, "LDA": -0.3, "HSE06": 1.7, "methods_agree_on_the_sign": "too close to tell"}, "the polarisation that reverses by the layered hexagonal structure, in μC/cm²": {"r²SCAN+rVV10": 0.9, "r²SCAN": 0.7, "PBEsol": 1.1, "LDA": 1.2, "methods_agree_on_the_sign": "yes"}}, "r²SCAN+rVV10_structure_at_the_top_by_the_layered_hexagonal_structure": {"cell_A": [[10.095, 0.0, 0.0], [0.0, 11.657, 0.0], [0.0, 0.0, 8.693]], "fractional_positions": {"Al": "0.9975 0.9995 0.9724; 0.1588 0.2493 0.9667; 0.0053 0.1657 0.2168; 0.1637 0.4161 0.2231; 0.9975 0.0004 0.4579; 0.1608 0.2541 0.4637; 0.0065 0.1641 0.7140; 0.1661 0.4143 0.7081; 0.1605 0.7546 0.9637; 0.0025 0.6707 0.2278; 0.1631 0.9167 0.2328; 0.9994 0.5025 0.4628; 0.1650 0.7500 0.4666; 0.0027 0.6733 0.7027; 0.1590 0.9185 0.6983; 0.3233 0.1628 0.2382; 0.4982 0.2491 0.4617; 0.3217 0.1669 0.6928; 0.4939 0.4176 0.7069; 0.3270 0.6735 0.2070; 0.5027 0.9149 0.2283; 0.3198 0.5084 0.4769; 0.3262 0.6704 0.7222; 0.6751 0.9938 0.9821; 0.8411 0.2467 0.9770; 0.6720 0.1635 0.2175; 0.8360 0.4144 0.2268; 0.6719 0.9933 0.4471; 0.8409 0.2482 0.4534; 0.8381 0.4109 0.7040; 0.6731 0.4956 0.9637; 0.8396 0.7551 0.9794; 0.6716 0.6670 0.2127; 0.6758 0.4985 0.4695; 0.8359 0.7522 0.4521; 0.8435 0.9175 0.7162", "Zr": "0.9972 0.5034 0.9697; 0.3293 0.9941 0.9685; 0.4948 0.2488 0.9712; 0.4956 0.4278 0.2298; 0.6753 0.1617 0.7119; 0.6711 0.6672 0.7211", "Mg": "0.3341 0.9963 0.4655; 0.3267 0.5055 0.9561; 0.4991 0.7481 0.9730; 0.4972 0.7454 0.4620; 0.5021 0.9146 0.7001; 0.8400 0.9176 0.2162", "N": "0.0101 0.0085 0.2295; 0.1634 0.2536 0.2330; 0.0003 0.1671 0.4777; 0.1593 0.4170 0.4783; 0.0022 0.0043 0.7300; 0.1650 0.2514 0.7255; 0.0009 0.1656 0.9808; 0.1632 0.4070 0.9816; 0.9988 0.5000 0.2343; 0.1638 0.7526 0.2336; 0.9985 0.6660 0.4737; 0.1524 0.9118 0.4746; 0.9973 0.5027 0.7201; 0.1607 0.7549 0.7250; 0.0012 0.6768 0.9850; 0.1515 0.9117 0.9852; 0.3285 0.9997 0.2289; 0.5000 0.2444 0.2326; 0.3295 0.1807 0.4690; 0.5024 0.4170 0.4798; 0.3184 0.0082 0.7239; 0.4866 0.2502 0.7218; 0.3170 0.1723 0.9905; 0.5069 0.4233 0.9777; 0.3167 0.5085 0.2414; 0.5015 0.7411 0.2229; 0.3180 0.6650 0.4864; 0.5136 0.9203 0.4620; 0.3294 0.4964 0.7151; 0.4936 0.7406 0.7296; 0.3152 0.6741 0.9737; 0.5113 0.9235 0.9925; 0.6658 0.0060 0.2236; 0.8370 0.2493 0.2269; 0.6709 0.1699 0.4689; 0.8376 0.4116 0.4739; 0.6816 0.9949 0.7352; 0.8507 0.2527 0.7321; 0.6780 0.1640 0.9844; 0.8254 0.4069 0.9850; 0.6794 0.5019 0.2349; 0.8361 0.7430 0.2271; 0.6840 0.6578 0.4761; 0.8361 0.9166 0.4832; 0.6690 0.4810 0.7250; 0.8487 0.7570 0.7331; 0.6873 0.6549 0.9811; 0.8377 0.9167 0.9740"}}, "run_times": ["one route's r²SCAN+rVV10 relaxations and elastic bands in our DFT code, with starts and steps from PET-MAD (96 atoms): 719 s on 8 vCPUs (AMD EPYC 9755).", "a search for paths with PET-MAD, and its r²SCAN+rVV10 saddles in our DFT code, 2 runs (96 atoms): 3,533 to 6,692 s each on 16 vCPUs (AMD EPYC 9755, Intel Xeon Platinum 8124M).", "r²SCAN+rVV10 single points in our DFT code, with a search for lower electronic states and Bader charges (96 atoms): 598 s on 8 vCPUs (AMD EPYC 9755).", "the phases, bands and saddle relaxed again in r²SCAN, in our DFT code, with steps from PET-MAD (96 atoms): 439 s on 8 vCPUs (AMD EPYC 9755).", "r²SCAN single points in our DFT code, with a search for lower electronic states (96 atoms): 251 s on 8 vCPUs (AMD EPYC 9755).", "the phases, bands and saddle relaxed again in PBEsol, in our DFT code, with steps from PET-MAD (96 atoms): 314 s on 8 vCPUs (AMD EPYC 9755).", "PBEsol single points in our DFT code, with a search for lower electronic states (96 atoms): 82 s on 8 vCPUs (AMD EPYC 9755).", "the phases, bands and saddle relaxed again in LDA, in our DFT code, with steps from PET-MAD (96 atoms): 457 s on 8 vCPUs (AMD EPYC 9755).", "LDA single points in our DFT code, with a search for lower electronic states (96 atoms): 67 s on 8 vCPUs (AMD EPYC 9755).", "HSE06 single points in our DFT code, with a search for lower electronic states (96 atoms): 47 s on one H100.", "r²SCAN+rVV10 single points in our DFT code, with a search for lower electronic states and Berry phases (96 atoms): 459 s on 8 vCPUs (AMD EPYC 9755).", "r²SCAN single points in our DFT code, with a search for lower electronic states and Berry phases (96 atoms): 375 s on 8 vCPUs (AMD EPYC 9755).", "PBEsol single points in our DFT code, with a search for lower electronic states and Berry phases (96 atoms): 111 s on 8 vCPUs (AMD EPYC 9755).", "LDA single points in our DFT code, with a search for lower electronic states and Berry phases (96 atoms): 110 s on 8 vCPUs (AMD EPYC 9755)."]}